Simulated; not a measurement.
{"formula": "Cs2V5O13", "space_group": "I4mm", "property": "phonon spectrum", "method": {"name": "harmonic phonons by finite displacements in r²SCAN+U", "program": "The DFT code for the forces and phonopy 4.13 for the interpolation, with our own scripts for the force constants and sums", "known_error": "In our tests of r²SCAN on magnetic insulators, mostly with a U, the highest optical frequency at Γ, without any longitudinal shift, was typically 1% from the measured one and at worst 35% (17 crystals), and the entropy, which lacks the spins' part, up to 22% too low (4)."}, "notes": ["The force constants are from frozen waves at 5 distinct wavevectors, on a superlattice that is at least 15 Å across.", "Its magnetic state has less symmetry than its space group, as has any distortion that comes with it, which can split modes, and where it makes two kinds of one named point, the softer is listed.", "The LO–TO splitting is from Born charges and ε∞ found by perturbation theory with PBEsol+U, on the crystal as relaxed in PBEsol+U, with a U of 2.4 eV on V, so the longitudinal modes and the highest frequency are less sure than the rest.", "The optical frequencies at Γ are without the shift of the longitudinal modes.", "The sums over the modes are given whether or not the crystal survives to each temperature, and leave out anharmonicity, thermal expansion and the spins' part.", "An instability between the calculated wavevectors could be missed, as could a weak one to a uniform strain.", "The Debye temperature is that of a Debye spectrum with the same mean frequency, and can lie far from the usual one, which rests on the sound waves.", "The dispersion's lines are in the reciprocal axes of the conventional cell, and run from Γ up to the wave that doubles the primitive cell. A point with * is interpolated, which is least sure for the lowest branches, and can make a real mode imaginary. At ζ = 0 the longitudinal modes have their shift for that direction. The moments make some equivalent directions unlike. Each line is only one of those, and its indices don't say which.", "Wavevectors q are in the reciprocal axes of the conventional cell.", "The remaining notes are on the crystal's structure and ground state.", "r²SCAN+U can choose the wrong magnetic order, or give one to a crystal that really has none.", "A U can give moments to a compound with one d electron that really has none, as it does the metal SrVO₃, and VO₂, whose ions really pair."], "caution": "Some of these results are doubtful; see the notes after them.", "values": {"has_imaginary_modes": null, "highest_frequency_cm-1": 1064, "optical_frequencies_at_gamma_cm-1": [35, 35, 55, 58, 58, 62, 73, 78, 79, 79, 80, 112, 112, 122, 136, 145, 180, 180, 207, 216, 218, 218, 230, 230, 298, 304, 304, 311, 315, 323, 326, 326, 339, 349, 349, 355, 362, 409, 441, 442, 442, 499, 499, 580, 706, 791, 791, 796, 890, 892, 892, 907, 1001, 1014, 1020, 1020, 1036], "highest_longitudinal_frequency_at_gamma_cm-1": 1062, "frequencies_at_zone_boundary_cm-1": {"q = (1/2, 1/2, 0)": [13, 44, 45, 52, 52, 57, 60, 65, 69, 73, 76, 81, 85, 96, 96, 101, 107, 133, 159, 169, 173, 194, 208, 216, 220, 231, 233, 282, 296, 297, 309, 314, 325, 336, 340, 340, 363, 365, 374, 385, 389, 422, 444, 448, 502, 509, 556, 707, 793, 800, 854, 898, 902, 908, 940, 1015, 1015, 1022, 1026, 1027], "q = (1/2, 0, 1/2)": [30, 36, 42, 45, 49, 50, 61, 67, 71, 73, 77, 77, 85, 85, 91, 120, 130, 134, 145, 167, 178, 188, 210, 221, 225, 230, 232, 276, 288, 306, 315, 318, 326, 328, 338, 344, 355, 359, 363, 378, 396, 428, 440, 458, 489, 513, 574, 706, 780, 809, 859, 884, 906, 916, 922, 1009, 1012, 1022, 1032, 1036], "q = (0, 0, 1)": [36, 36, 47, 47, 55, 55, 57, 57, 64, 72, 72, 73, 83, 90, 107, 107, 127, 140, 144, 164, 164, 205, 214, 218, 218, 236, 236, 298, 303, 303, 311, 314, 321, 327, 327, 340, 348, 355, 355, 355, 403, 443, 445, 445, 499, 499, 587, 706, 795, 795, 795, 892, 892, 906, 921, 1005, 1014, 1014, 1027, 1064]}, "dispersion_cm-1": {"(ζ, 0, 0)": {"ζ = 0": [0, 0, 0, 35, 35, 55, 58, 62, 62, 73, 78, 79, 80, 80, 112, 112, 122, 136, 145, 180, 180, 207, 216, 218, 218, 230, 230, 298, 304, 308, 311, 315, 323, 326, 326, 339, 349, 349, 355, 362, 409, 441, 442, 449, 499, 510, 580, 706, 791, 796, 875, 890, 892, 907, 940, 1001, 1014, 1020, 1020, 1036], "ζ = 1/2*": [27, 39, 43, 44, 50, 51, 60, 66, 67, 72, 79, 79, 82, 85, 91, 119, 129, 134, 145, 169, 177, 188, 206, 221, 226, 230, 232, 277, 288, 307, 314, 318, 326, 328, 338, 344, 355, 359, 363, 378, 396, 428, 440, 458, 489, 513, 574, 706, 780, 809, 863, 884, 907, 916, 925, 1008, 1013, 1017, 1027, 1041], "ζ = 1": [36, 36, 47, 47, 55, 55, 57, 57, 64, 72, 72, 73, 83, 90, 107, 107, 127, 140, 144, 164, 164, 205, 214, 218, 218, 236, 236, 298, 303, 303, 311, 314, 321, 327, 327, 340, 348, 355, 355, 355, 403, 443, 445, 445, 499, 499, 587, 706, 795, 795, 795, 892, 892, 906, 921, 1005, 1014, 1014, 1027, 1064]}, "(ζ, ζ, 0)": {"ζ = 0": [0, 0, 0, 35, 35, 55, 58, 62, 62, 73, 78, 79, 80, 80, 112, 112, 122, 136, 145, 180, 180, 207, 216, 218, 218, 230, 230, 298, 304, 308, 311, 315, 323, 326, 326, 339, 349, 349, 355, 362, 409, 441, 442, 449, 499, 510, 580, 706, 791, 796, 875, 890, 892, 907, 940, 1001, 1014, 1020, 1020, 1036], "ζ = 1/4*": [31, 35, 38, 39, 49, 50, 62, 62, 66, 75, 76, 78, 80, 91, 98, 110, 125, 131, 137, 177, 181, 199, 208, 220, 225, 229, 232, 277, 294, 302, 307, 318, 319, 334, 339, 353, 354, 360, 368, 368, 396, 431, 444, 450, 500, 509, 567, 706, 794, 798, 866, 897, 898, 906, 941, 1005, 1016, 1023, 1023, 1031], "ζ = 1/2": [13, 44, 45, 52, 52, 57, 60, 65, 69, 73, 76, 81, 85, 96, 96, 101, 107, 133, 159, 169, 173, 194, 208, 216, 220, 231, 233, 282, 296, 297, 309, 314, 325, 336, 340, 340, 363, 365, 374, 385, 389, 422, 444, 448, 502, 509, 556, 707, 793, 800, 854, 898, 902, 908, 940, 1015, 1015, 1022, 1026, 1027]}, "(0, 0, ζ)": {"ζ = 0": [0, 0, 0, 35, 35, 55, 58, 58, 62, 73, 79, 79, 80, 91, 112, 112, 125, 136, 145, 180, 180, 207, 217, 218, 218, 230, 230, 298, 304, 304, 311, 315, 324, 326, 326, 340, 349, 349, 355, 362, 415, 441, 442, 442, 499, 499, 580, 706, 791, 791, 796, 892, 892, 907, 914, 1001, 1020, 1020, 1026, 1062], "ζ = 1/2*": [25, 25, 30, 42, 42, 55, 56, 56, 64, 76, 76, 81, 82, 84, 110, 110, 126, 138, 146, 173, 173, 206, 218, 218, 218, 234, 234, 298, 304, 304, 311, 315, 322, 326, 326, 340, 351, 352, 352, 359, 409, 442, 443, 443, 499, 499, 583, 706, 792, 792, 796, 893, 893, 906, 917, 1003, 1017, 1017, 1026, 1063], "ζ = 1": [36, 36, 47, 47, 55, 55, 57, 57, 64, 72, 72, 73, 83, 90, 107, 107, 127, 140, 144, 164, 164, 205, 214, 218, 218, 236, 236, 298, 303, 303, 311, 314, 321, 327, 327, 340, 348, 355, 355, 355, 403, 443, 445, 445, 499, 499, 587, 706, 795, 795, 795, 892, 892, 906, 921, 1005, 1014, 1014, 1027, 1064]}}, "density_of_states": {"bin_width_cm-1": 100, "percent_of_modes": [24, 12, 12, 20, 7, 4, 0, 4, 5, 4, 8]}, "mean_frequency_cm-1": 376, "mean_frequency_by_element_cm-1": {"Cs": 56, "V": 397, "O": 418}, "debye_temperature_of_the_mean_frequency_K": 722, "widest_gap_cm-1": 119, "branch_groups": [{"branches": 21, "range_cm-1": [0, 181], "kinetic_energy_percent": {"O": 49, "Cs": 29, "V": 23}}, {"branches": 6, "range_cm-1": [188, 236], "kinetic_energy_percent": {"O": 80, "V": 20}}, {"branches": 14, "range_cm-1": [276, 415], "kinetic_energy_percent": {"O": 82, "V": 18}}, {"branches": 3, "range_cm-1": [422, 458], "kinetic_energy_percent": {"V": 53, "O": 47}}, {"branches": 2, "range_cm-1": [489, 513], "kinetic_energy_percent": {"V": 64, "O": 36}}, {"branches": 1, "range_cm-1": [556, 587], "kinetic_energy_percent": {"V": 75, "O": 25}}, {"branches": 1, "range_cm-1": [706, 707], "kinetic_energy_percent": {"O": 82, "V": 18}}, {"branches": 3, "range_cm-1": [780, 875], "kinetic_energy_percent": {"O": 73, "V": 27}}, {"branches": 4, "range_cm-1": [884, 941], "kinetic_energy_percent": {"O": 84, "V": 16}}, {"branches": 5, "range_cm-1": [1001, 1064], "kinetic_energy_percent": {"O": 76, "V": 24}}], "zero_point_energy_meV_per_atom": 70.0, "vibrational_free_energy_meV_per_atom": {"50 K": 69, "100 K": 66, "200 K": 51, "298 K": 29, "600 K": -74, "1000 K": -264}, "vibrational_entropy_J_per_K_mol_atoms": {"50 K": 4.1, "100 K": 9.4, "200 K": 18.2, "298 K": 25.0, "600 K": 39.5, "1000 K": 51.4}, "isochoric_heat_capacity_J_per_K_mol_atoms": {"50 K": 5.7, "100 K": 10.0, "200 K": 15.5, "298 K": 18.5, "600 K": 22.5, "1000 K": 24.0}, "isochoric_specific_heat_at_298_K_J_per_g_K": 0.508, "mean_on_site_force_constant_N_per_m": {"Cs": 29, "V": 739, "O": 260}, "rms_displacement_along_one_axis_at_298_K_Å": null, "rms_displacement_along_one_axis_at_0_K_Å": null, "rms_displacement_by_axis_at_298_K_Å": null}, "structure": {"cell": {"a": 7.812, "c": 11.732}, "sites": [["Cs", "4b", 0, 0.5, 0], ["V", "2a", 0, 0, 0.1046], ["V", "8c", 0.2228, 0.2228, 0.7512], ["O", "2a", 0, 0, 0.9687], ["O", "8c", 0.17, 0.17, 0.1477], ["O", "8c", 0.2147, 0.2147, 0.3745], ["O", "8d", 0.2666, 0, 0.7333]], "relaxed_in": "r²SCAN+U (U = 1 eV on V)", "starting_structure": "a calculated one from the Materials Project"}, "ground_state": {"method": "r²SCAN+U", "program": "dft", "energy_above_hull_meV_per_atom": 0, "magnetic_order": "antiferromagnetic"}, "notes_on_the_results": {"notes": ["The mode of 13 cm⁻¹ at q = (1/2, 1/2, 0) is within the calculation's noise of zero, and so might be imaginary.", "The zone's boundary is listed only where a wave doubles the cell. The softest mode there has 62% of its kinetic energy on O and 36% on Cs, and moves the atoms mostly perpendicular to c. O moves furthest.", "A mode at Γ or on the zone's boundary is too soft, beside the calculation's noise, to be sure of its frequency or that it's real, so the displacements are unsettled and may be far off, and the sums at 50 to 200 K are less sure than the rest.", "The forces are those of its calculated antiferromagnetic order at 0 K."]}, "run_times": {"this_property": ["r²SCAN+U single point, 153 runs (spin-polarised): from 31 s (40 atoms, 32 k-points) to 1.7 min (80 atoms, 16 k-points) on 16 vCPUs (AMD EPYC), summing to 2.8 h.", "PBEsol+U single point (40 atoms, 16 k-points, spin-polarised): 51 s on 4 vCPUs (Intel Xeon 6975P-C).", "PBEsol+U single point, 2 runs (40 atoms, spin-polarised): 3 s (16 k-points) and 4 s (72 k-points) on one H100 GPU.", "PBEsol+U search for the lowest filling of the orbitals (40 atoms, 4 k-points, spin-polarised, light settings): 22 s on 4 vCPUs (Intel Xeon 6975P-C).", "PBEsol+U relaxation (40 atoms, 16 k-points, spin-polarised, 6 steps): 17 s on 16 vCPUs (AMD EPYC).", "PBEsol+U single point with band energies (40 atoms, 72 k-points, bands at 42 k-points, spin-polarised): 5 s on one H100 GPU.", "PBEsol+U single point with band energies (40 atoms, 72 k-points, bands at 38 k-points, spin-polarised): 1.9 min on 16 vCPUs (AMD EPYC).", "PBEsol+U DFPT permittivity and Born charges with their ground state (40 atoms, 32 k-points, further k-points of its own for the field's response, spin-polarised): 1.7 min on 16 vCPUs (AMD EPYC).", "phonopy, phonon spectrum and thermal properties from given force constants (20 atoms): 5 s on 4 vCPUs (AMD EPYC).", "phonopy, phonon density of states from given force constants (20 atoms): 3 s on 4 vCPUs (AMD EPYC).", "phonopy, phonon dispersion from given force constants (20 atoms): 2 s on 4 vCPUs (AMD EPYC).", "Together these used 46 vCPU-hours and 13 s of an H100."]}}